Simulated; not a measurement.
{"formula": "Ba3Sc4O9", "space_group": "R-3m", "property": "point defect", "of": {"defect": "Sc vacancy", "site": ["Sc", "6c", 0, 0, 0.2821]}, "method": {"name": "HSE06 supercell at one k-point, with the atoms held where r²SCAN left them after a search in PBEsol, and corrected for its size", "program": "VASP 6.6.1, with our DFT code for the band gap and the permittivities, and pydefect 0.10.1 for the correction", "known_error": "This sort of defect wasn't checked systematically, but donors' levels deeper than 0.1 eV were 0.3 eV from measured ones on average, and anion vacancies' 0.5 eV."}, "notes": ["Only the nearest neighbours are listed, so longer bonds may be left out.", "The remaining notes are on the crystal's structure and ground state.", "The gap in r²SCAN is typically 20 to 30% too narrow, by our tests."], "caution": "Some of these results are doubtful; see the notes after them.", "values": {"host_band_gap_eV": 4.95, "stable_charges": null, "transition_levels": [{"charges": "+3/+2", "above_valence_band_eV": 0.32, "below_conduction_band_eV": 4.64}, {"charges": "+2/+1", "above_valence_band_eV": 0.46, "below_conduction_band_eV": 4.49}, {"charges": "+1/-3", "above_valence_band_eV": null, "below_conduction_band_eV": null}]}, "structure": {"cell": {"a": 5.789, "c": 23.816}, "sites": [["Ba", "3a", 0, 0, 0], ["Ba", "6c", 0, 0, 0.4211], ["Sc", "6c", 0, 0, 0.1577], ["Sc", "6c", 0, 0, 0.2821], ["O", "9e", 0.5, 0, 0], ["O", "18h", 0.1614, 0.8386, 0.7769]], "relaxed_in": "r²SCAN", "starting_structure": "a calculated one, made by putting other elements into a structure from the Materials Project or the Crystallography Open Database and relaxing it with the learned potential PET-OMat"}, "ground_state": {"method": "r²SCAN", "program": "our DFT code", "energy_above_hull_meV_per_atom": 0, "magnetic_order": "none"}, "notes_on_the_results": {"notes": ["Charges from +3 to −3 were calculated, in a supercell of 64 atoms whose images lie 10.4 Å apart. There, at one mean-value k-point, away from Γ, VASP relaxed 36 defect structures with PBEsol, and then, with r²SCAN, the best at each charge that the defect held. A relaxation stops, often at its first step in the second functional, once it is predicted to gain under 4 meV more in the first or 8 meV in the second, and that gain is counted. One that runs out of steps may have up to 50 meV left. The size correction (after Kumagai and Oba) uses a static permittivity of 24 to 31 by axis. Of two sites it is on the one that is lowest at a charge of −3, by 0.00 eV in PBEsol. Its other charges were started only there, and on another site its levels may differ.", "VASP then ran HSE06 on seven of the defect's structures and on the perfect cell, with the atoms held. Those are the states that were stable in r²SCAN or might become so, and the hybrid hasn't tested any other charge. The valence-band top is the perfect cell's highest level, moved by r²SCAN's step from its k-point to the true top, and the gap of 5.0 eV is HSE06's by our DFT code.", "A hybrid can put a charge's structures and spins in another order than r²SCAN does, and tends to favour bonds between anions. So any other one that r²SCAN had relaxed was to be repeated too, if by r²SCAN's differences of energy it would come within 0.2 eV of being stable in HSE06, or within 0.8 eV where it has more such bonds than r²SCAN's choice. That added one run, at a charge of +3, but that changes none of the stable states.", "The level (+3/+2) lies 0.32 eV above the valence-band top and 4.64 eV below the conduction-band bottom. (+2/+1) lies 0.46 eV above the valence-band top and 4.49 eV below the conduction-band bottom.", "At a charge of −3, its 6 nearest O (at first 2.07 to 2.14 Å away) move about 0.15 Å outwards. At a charge of +1, one O atom nearby moves 1.9 Å, into the empty site, and then has 2 O at 1.47 Å, while one other O atom moves 0.9 Å towards the site. At a charge of +2, with one unpaired electron and 86% of the atoms' spin on three O, one O atom nearby moves 1.9 Å, into the empty site, and then has 2 O at 1.38 Å. At a charge of +3, one O atom nearby moves 2.1 Å, into the empty site, and then has 1 O at 1.35 Å, while one other O atom moves 1.7 Å, and 4 atoms have between them formed 2 O–O bonds of 1.35 Å.", "At a charge of +2, HSE06 leaves a force of 1.7 eV/Å, net of any in the perfect cell, on an atom, so that state might gain up to some tenths of an eV by relaxing.", "At a charge of −1 or above, the vacancy's holes can bond the anions around it in many ways. So further starting structures brought those anions together, or moved one towards the empty site. The most promising new structures, if any, were also relaxed in r²SCAN, and count where it finds them clearly lower. A still lower one isn't ruled out. Not every starting structure settled in the search for a distortion that traps a hole at a charge of −3, so a lower state at a charge of −2 may have been missed.", "The study in r²SCAN has these doubts, which the hybrid hasn't tested. A separate search, for the crystal's neutral vacancies, which our DFT code relaxed from a learned potential's guesses, found this defect lower, with a formation energy at the valence-band top of 4.29 eV at a charge of 0, though perhaps on another site. So a stable charge or a level may be missing or wrong here.", "The charge +2 is stable by only 0.07 eV, which is within this method's error, so it may not be stable at all. In the study in r²SCAN, the last hole at a charge of +3 is bound hardly more deeply, if at all, than one that traps itself in the perfect crystal, which gains 0.41 eV with its self-interaction avoided. So it may belong or pass to the host, and that charge may not be stable. HSE06 often makes so wide a gap too narrow, by a few tenths of an eV or, in the widest, by over 2 eV, so levels may lie further from one edge or both than is given, and one just inside the true gap may be missed.", "At some charges this defect may have a lower structure than the one that is described here, on this site or another. So the values that this is likeliest to change aren't given, and the others are for the structures that were found."]}, "run_times": {"this_property": ["Our DFT code, r²SCAN single point (16 atoms, 49 k-points): 5 s on 4 vCPUs (AMD EPYC).", "Our DFT code, HSE06 single point with band energies (16 atoms, 25 k-points, bands at 4 k-points): 52 s on 16 vCPUs (AMD EPYC).", "Our DFT code, r²SCAN single point with band energies (16 atoms, 108 k-points, bands at 4 k-points): 9 s on 4 vCPUs (AMD EPYC).", "Our DFT code, r²SCAN DFPT Γ-point phonons, permittivity and Born charges with their ground state (16 atoms, 49 k-points, further k-points of its own for the field's response): 27 s on 16 vCPUs (AMD EPYC).", "pydefect, finite-size charge corrections, 57 runs: 2 to 6 s each on 4 vCPUs, summing to 2.3 min.", "Its runs, timed or not, include those on the perfect crystal, and the semilocal search for the defect's structures."]}}